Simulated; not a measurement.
{"formula": "Ba3SrZn2W2O12", "space_group": "R3m", "property": "point defect", "of": {"defect": "La on Ba's site", "site": ["Ba", "3a", 0, 0, 0.4997]}, "method": {"name": "HSE06 supercell at one k-point, with the atoms held where r²SCAN left them after a search in PBEsol, and corrected for its size", "program": "VASP 6.6.1, with our DFT code for the band gap and the permittivities, and pydefect 0.10.1 for the correction"}, "notes": ["Charges from +1 to −1 were calculated, in a supercell of 60 atoms whose images lie 9.9 Å apart. There, at one mean-value k-point, away from Γ, VASP relaxed twelve defect structures with PBEsol, and then, with r²SCAN, the best at each charge that the defect held. A relaxation stops, often at its first step in the second functional, once it is predicted to gain under 4 meV more in the first or 8 meV in the second, and that gain is counted. One that runs out of steps may have up to 50 meV left. The size correction (after Kumagai and Oba) uses a static permittivity of 34 to 36 by axis. Of three sites it is on the one that is lowest at a charge of +1, by 0.07 and 0.17 eV in PBEsol. Its other charges were started only there, and on another site its levels may differ.", "Only the nearest neighbours are listed, so longer bonds may be left out.", "In such a compound of W, HSE06's gap may be too wide as well as too narrow, and the levels' depths err with it.", "The remaining notes are on the crystal's structure and ground state.", "In a wide-gap oxide of Ti, V, Nb, Ta, Mo or W, the gap in r²SCAN is typically 0 to 15% below the measured edge of absorption, by our tests."], "caution": "Some of these results are doubtful; see the notes after them.", "values": {"host_band_gap_eV": 4.48, "stable_charges": [1, 0], "further_charges_may_be_stable": true, "transition_levels": [{"charges": "+1/0", "above_valence_band_eV": 4.0, "below_conduction_band_eV": 0.48}]}, "structure": {"cell": {"a": 5.716, "c": 27.984}, "sites": [["Ba", "3a", 0, 0, 0], ["Ba", "3a", 0, 0, 0.2499], ["Ba", "3a", 0, 0, 0.4997], ["Sr", "3a", 0, 0, 0.7498], ["Zn", "3a", 0, 0, 0.1246], ["Zn", "3a", 0, 0, 0.6251], ["W", "3a", 0, 0, 0.3756], ["W", "3a", 0, 0, 0.8739], ["O", "9b", 0.1576, 0.8424, 0.8339], ["O", "9b", 0.1599, 0.8401, 0.3362], ["O", "9b", 0.1745, 0.8255, 0.0816], ["O", "9b", 0.1748, 0.8252, 0.5806]], "relaxed_in": "r²SCAN", "starting_structure": "a calculated one from the Materials Project"}, "ground_state": {"method": "r²SCAN", "program": "our DFT code", "energy_above_hull_meV_per_atom": 6, "magnetic_order": "none"}, "notes_on_the_results": {"notes": ["VASP then ran HSE06 on two of the defect's structures and on the perfect cell, with the atoms held. Those are the states that were stable in r²SCAN or might become so, with any other spin that lay lowest in PBEsol but that neither of the two could hold, and the hybrid hasn't tested any other charge. The valence-band top is the perfect cell's highest level, moved by r²SCAN's step from its k-point to the true top, and the gap of 4.5 eV is HSE06's by our DFT code. These values leave out spin–orbit coupling, which narrows the ground state's gap by 0.09 eV.", "As the Fermi level rises through the gap, the defect's charge goes from +1 to 0. (+1/0) lies 4.00 eV above the valence-band top and 0.48 eV below the conduction-band bottom. No negative state was found to be stable in the gap (but no starting structure put a second electron into the first one's distortion).", "Counting from the valence-band top, the study from r²SCAN's energies, in the same gap, has (+1/0) at 3.83 eV. That study's energy at a charge of 0 isn't plain r²SCAN's, whose self-interaction tends to spread a carrier. The trapped electron's energy is taken from its orbital, as calculated in the same structure without that carrier.", "At a charge of +1, it has 12 O at 2.70 to 2.81 Å and 1 W at 3.41 Å, where Ba had 12 O at 2.85 Å and 1 W at 3.47 Å. At a charge of 0, with one unpaired electron and 80% of the atoms' spin on one W, it has 12 O at 2.55 to 2.96 Å and 1 W at 3.44 Å, where Ba had 12 O at 2.85 Å and 1 W at 3.47 Å.", "With self-interaction taken out, the study in r²SCAN traps an electron 0.66 eV from the conduction-band bottom, at a charge of 0. Methods can differ by half an eV or more on such a carrier, even on one structure.", "Where La has a partly filled d or f shell, its levels are less sure, since its structures and spins come from semilocal functionals, and a hybrid too can misplace such a shell. At a charge of −1 the extra electrons spread widely from each of the search's usual starting structures that settled in PBEsol, whose conduction band lies too low. A DX centre isn't ruled out."], "on_the_method": {"known_error": "Twenty donors' levels were 0.13 eV from measured ones on average, but the eight deeper than 0.1 eV were 0.3 off and the worst 1.2."}}, "run_times": {"this_property": ["Our DFT code, r²SCAN single point (20 atoms, 32 k-points): 15 s on 4 vCPUs (Intel Xeon).", "Our DFT code, HSE06 single point with band energies (20 atoms, 25 k-points, bands at 3 k-points): 63 s on 16 vCPUs (AMD EPYC).", "Our DFT code, r²SCAN single point with band energies (20 atoms, 108 k-points, bands at 4 k-points): 24 s on 4 vCPUs (Intel Xeon).", "Our DFT code, r²SCAN DFPT Γ-point phonons, permittivity and Born charges with their ground state (20 atoms, 32 k-points, further k-points of its own for the field's response): 41 s on 16 vCPUs (AMD EPYC).", "pydefect, finite-size charge corrections, 16 runs: 2 to 4 s each on 4 vCPUs, summing to 44 s.", "Its runs, timed or not, include those on the perfect crystal, and the semilocal search for the defect's structures."]}}